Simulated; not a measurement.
{"formula": "Y4Co4In", "space_group": "C2/m", "property": "orbital make-up of the electronic states", "method": {"name": "r²SCAN, with Löwdin's projections of the states", "program": "our DFT code", "known_error": "In our tests on 61 crystals, our DFT code and VASP agreed within 0.05 eV on a centre and 1 point on a share nine times in ten, but another choice of orbitals often changes a share by 10 to 60% of itself, and typically moves a centre by 0.1 eV, or by 0.3 for an early metal's d and 0.7 for a metal's p."}, "notes": ["Our DFT code projects the states on free atoms' orbitals, made orthogonal by Löwdin's method, and our own script averages over energy, so counts and shares are approximate.", "A shell's centre is the mean energy of the middle 80% of its filled states, over all its element's atoms, and its marks are the means around their 10% and 90% points. Its count includes its share of the bonds, so a formally empty shell has one too.", "Energies are from the Fermi level, and states are counted down to −12 eV, or −17 for Y 4d, In 5s and In 5p. A shell may have gaps between its marks, so its centre is a mean and needn't be a level. Weight in a distant band can pull a mark far out, and the centre too.", "Densities of states are of both spins, and are converged to about 5%, except beside narrow peaks and in dips. Those at the Fermi level are averaged over about 0.1 eV, so beside a steep edge they take in its tail.", "The rest of the states lies in shells that aren't named, such as most elements' outer s, or in no orbital, as between the atoms. Most metals' empty p shells aren't projected on, so their neighbours' counts and shares take in part of that weight.", "The d shell of Y is wide enough to take in part of the neighbours' states, so its weight in the filled states and at the Fermi level can be too high.", "These states are calculated without spin–orbit coupling, which would split In 5p.", "The remaining notes are on the crystal's structure and ground state.", "r²SCAN puts the magnetic metals Cr, Fe and Co too low in energy beside many of their compounds, so one that has been made can seem unstable, most of all where that element is among its competing phases.", "r²SCAN can give a metal moments that are too large, or that the real one lacks, and can choose the wrong order."], "values": {"filled_shells": {"Y 4d": {"electrons_per_atom": 2.1, "centre_eV": -1.85, "lower_mark_eV": -4.0, "upper_mark_eV": -0.4}, "Co 3d": {"electrons_per_atom": 7.9, "centre_eV": -1.98, "lower_mark_eV": -3.4, "upper_mark_eV": -0.7}, "In 5s": {"electrons_per_atom": 1.2, "centre_eV": -6.16, "lower_mark_eV": -7.4, "upper_mark_eV": -2.6}, "In 5p": {"electrons_per_atom": 2.5, "centre_eV": -2.41, "lower_mark_eV": -4.4, "upper_mark_eV": -0.6}}, "states_at_the_fermi_level_per_eV_per_atom": 0.56, "mean_states_per_eV_per_atom_in_ranges_from_the_fermi_level": {"−1.5 to 0 eV": 1.13, "−0.3 to 0 eV": 0.75, "0 to 0.3 eV": 0.62, "0 to 1.5 eV": 0.96}, "shares_at_the_fermi_level_percent": {"Co 3d": 39, "Y 4d": 37, "In 5p": 9, "the rest": 13}, "states_at_the_fermi_level_per_eV_per_atom_of_its_element": {"Y 4d": 0.47, "Co 3d": 0.5, "In 5s": 0.018, "In 5p": 0.48}}, "structure": {"cell": {"a": 10.14, "b": 4.276, "c": 9.121, "beta": 111.47}, "sites": [["Y", "4i", 0.1096, 0, 0.3876], ["Y", "4i", 0.2463, 0, 0.8378], ["Co", "4i", 0.4137, 0, 0.3831], ["Co", "4i", 0.4605, 0, 0.1628], ["In", "2a", 0, 0, 0]], "relaxed_in": "r²SCAN", "starting_structure": "a guess, made by putting other elements into another crystal's structure, and relaxing or resizing it with learned potentials"}, "ground_state": {"method": "r²SCAN", "program": "our DFT code", "energy_above_hull_meV_per_atom": 91, "magnetic_order": "antiferromagnetic"}, "notes_on_the_results": {"notes": ["Within 1.5 eV of the Fermi level the density of states, per eV and atom and averaged over about 0.1 eV, is highest (1.62) at the lower end of that range. Within 1.5 eV of the Fermi level it is lowest (0.56) at +0.05 eV."]}, "run_times": {"this_property": ["Our DFT code, r²SCAN single point with density of states (18 atoms, 160 k-points, 840-point k-mesh for the density of states, spin-polarised): 3.9 min on 16 vCPUs (AMD EPYC)."]}}